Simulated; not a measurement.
{"series": "The cleavage of fcc crystals on (3 1 0)", "what_changes": "the crystal", "about": "These values are gathered from the members' own records, and the series may have further members that aren't given here. A pair of members is compared in the methods that have both. The methods disagree on it if two put it in opposite orders, each by more than any stated margin, and it's otherwise too close to tell if one is within that margin. Signs are counted likewise. A percentage is null where the mean size is within the margin. Agreement between methods doesn't show that they're right.", "quantities": [{"quantity": "the lowest relaxed work of separation, in J/m²", "methods_and_checks": ["The work of separation is the energy to part the crystal at a cut, per unit area, and so is the sum of the two new faces' energies. The rigid one moves the two sides apart with no atom relaxed, and the traction is its slope with the opening. r²SCAN relaxed a member in VASP 6.6.1 (a patched build), and any other functional is a single point on its structures, strained to its own lattice but for HSE06 and r²SCAN+rVV10. The main method missed its check against published measurements, most of them taken from abstracts or at second hand: Griffith's toughness was off by 64% (1.3 MPa√m) at the median of 12 measured planes of metallic crystals, and too low in 9, as plastic flow adds to the real one, and the order was right in 60% of the pairs whose measurements differ by over 30%. The plane of lowest toughness was one that is seen to cleave most readily in 36 of 47 crystals."], "members": [{"member": "Al", "r2SCAN": 2.34, "PBEsol": 2.37, "RPBE": 1.858, "r2SCAN+rVV10": 2.66}, {"member": "Cu", "r2SCAN": 3.79, "PBEsol": 3.98, "RPBE": 2.73, "r2SCAN+rVV10": 4.4}, {"member": "Rh", "note": "From either of two starts, a single point for PBEsol's value kept under half the moments of the state that it repeats, so it may be another magnetic state's. From either of two starts, a single point for RPBE's value kept under half the moments of the state that it repeats, so it may be another magnetic state's. r²SCAN gave the host's atoms at the faces moments of up to 0.96 μB, though the crystal isn't a magnet. It tends to overstate metals' magnetism.", "r2SCAN": 5.62, "PBEsol": 6.09, "RPBE": 4.58, "r2SCAN+rVV10": 6.43}, {"member": "Ir", "r2SCAN": 6.57, "PBEsol": 6.97, "RPBE": 5.5, "r2SCAN+rVV10": 7.48}], "agreement": {"margin": 0.03, "all methods": {"on_each_member's_sign": {"agree": 4, "disagree": 0}, "on_each_pair's_order": {"agree": 6, "disagree": 0}}, "PBEsol against r2SCAN": {"on_each_member's_sign": {"agree": 4, "disagree": 0}, "on_each_pair's_order": {"agree": 6, "disagree": 0}, "mean_difference": 0.272, "mean_absolute_difference_as_percent_of_the_mean_size": 5.9, "mean_absolute_difference_in_changes_between_members_as_percent_of_their_mean_size": 10.5}, "RPBE against r2SCAN": {"on_each_member's_sign": {"agree": 4, "disagree": 0}, "on_each_pair's_order": {"agree": 6, "disagree": 0}, "mean_difference": -0.913, "mean_absolute_difference_as_percent_of_the_mean_size": 19.9, "mean_absolute_difference_in_changes_between_members_as_percent_of_their_mean_size": 12.3}, "r2SCAN+rVV10 against r2SCAN": {"on_each_member's_sign": {"agree": 4, "disagree": 0}, "on_each_pair's_order": {"agree": 6, "disagree": 0}, "mean_difference": 0.663, "mean_absolute_difference_as_percent_of_the_mean_size": 14.5, "mean_absolute_difference_in_changes_between_members_as_percent_of_their_mean_size": 13.6}}}, {"quantity": "the rigid work of separation, in J/m²", "methods_and_checks": ["The work of separation is the energy to part the crystal at a cut, per unit area, and so is the sum of the two new faces' energies. The rigid one moves the two sides apart with no atom relaxed, and the traction is its slope with the opening. r²SCAN relaxed a member in VASP 6.6.1 (a patched build), and any other functional is a single point on its structures, strained to its own lattice but for HSE06 and r²SCAN+rVV10. The main method missed its check against published measurements, most of them taken from abstracts or at second hand: Griffith's toughness was off by 64% (1.3 MPa√m) at the median of 12 measured planes of metallic crystals, and too low in 9, as plastic flow adds to the real one, and the order was right in 60% of the pairs whose measurements differ by over 30%. The plane of lowest toughness was one that is seen to cleave most readily in 36 of 47 crystals."], "members": [{"member": "Al", "r2SCAN": 2.43, "PBEsol": 2.45, "RPBE": 1.945, "r2SCAN+rVV10": 2.74}, {"member": "Cu", "r2SCAN": 3.91, "PBEsol": 4.09, "RPBE": 2.81, "r2SCAN+rVV10": 4.53}, {"member": "Rh", "note": "From either of two starts, a single point for PBEsol's value kept under half the moments of the state that it repeats, so it may be another magnetic state's. From either of two starts, a single point for RPBE's value kept under half the moments of the state that it repeats, so it may be another magnetic state's. r²SCAN gave the host's atoms at the faces moments of up to 0.96 μB, though the crystal isn't a magnet. It tends to overstate metals' magnetism.", "r2SCAN": 5.8, "PBEsol": 6.31, "RPBE": 4.75, "r2SCAN+rVV10": 6.64}, {"member": "Ir", "r2SCAN": 7.12, "PBEsol": 7.5, "RPBE": 5.97, "r2SCAN+rVV10": 8.04}], "agreement": {"margin": 0.03, "all methods": {"on_each_member's_sign": {"agree": 4, "disagree": 0}, "on_each_pair's_order": {"agree": 6, "disagree": 0}}, "PBEsol against r2SCAN": {"on_each_member's_sign": {"agree": 4, "disagree": 0}, "on_each_pair's_order": {"agree": 6, "disagree": 0}, "mean_difference": 0.272, "mean_absolute_difference_as_percent_of_the_mean_size": 5.7, "mean_absolute_difference_in_changes_between_members_as_percent_of_their_mean_size": 10.5}, "RPBE against r2SCAN": {"on_each_member's_sign": {"agree": 4, "disagree": 0}, "on_each_pair's_order": {"agree": 6, "disagree": 0}, "mean_difference": -0.946, "mean_absolute_difference_as_percent_of_the_mean_size": 19.7, "mean_absolute_difference_in_changes_between_members_as_percent_of_their_mean_size": 12.8}, "r2SCAN+rVV10 against r2SCAN": {"on_each_member's_sign": {"agree": 4, "disagree": 0}, "on_each_pair's_order": {"agree": 6, "disagree": 0}, "mean_difference": 0.672, "mean_absolute_difference_as_percent_of_the_mean_size": 14.0, "mean_absolute_difference_in_changes_between_members_as_percent_of_their_mean_size": 12.8}}}, {"quantity": "the peak of the rigid traction, in GPa", "methods_and_checks": ["The work of separation is the energy to part the crystal at a cut, per unit area, and so is the sum of the two new faces' energies. The rigid one moves the two sides apart with no atom relaxed, and the traction is its slope with the opening. r²SCAN relaxed a member in VASP 6.6.1 (a patched build), and any other functional is a single point on its structures, strained to its own lattice but for HSE06 and r²SCAN+rVV10. The main method missed its check against published measurements, most of them taken from abstracts or at second hand: Griffith's toughness was off by 64% (1.3 MPa√m) at the median of 12 measured planes of metallic crystals, and too low in 9, as plastic flow adds to the real one, and the order was right in 60% of the pairs whose measurements differ by over 30%. The plane of lowest toughness was one that is seen to cleave most readily in 36 of 47 crystals."], "members": [{"member": "Al", "r2SCAN": 15.1, "PBEsol": 13.0, "RPBE": 11.5, "r2SCAN+rVV10": 15.4}, {"member": "Cu", "r2SCAN": 22.9, "PBEsol": 24.4, "RPBE": 18.0, "r2SCAN+rVV10": 24.7}, {"member": "Rh", "note": "From either of two starts, a single point for PBEsol's value kept under half the moments of the state that it repeats, so it may be another magnetic state's. From either of two starts, a single point for RPBE's value kept under half the moments of the state that it repeats, so it may be another magnetic state's. r²SCAN gave the host's atoms at the faces moments of up to 0.96 μB, though the crystal isn't a magnet. It tends to overstate metals' magnetism.", "r2SCAN": 34.2, "PBEsol": 37.3, "RPBE": 29.4, "r2SCAN+rVV10": 36.8}, {"member": "Ir", "r2SCAN": 43.5, "PBEsol": 45.6, "RPBE": 38.1, "r2SCAN+rVV10": 46.0}], "agreement": {"margin": 0.3, "all methods": {"on_each_member's_sign": {"agree": 4, "disagree": 0}, "on_each_pair's_order": {"agree": 6, "disagree": 0}}, "PBEsol against r2SCAN": {"on_each_member's_sign": {"agree": 4, "disagree": 0}, "on_each_pair's_order": {"agree": 6, "disagree": 0}, "mean_difference": 1.15, "mean_absolute_difference_as_percent_of_the_mean_size": 7.6, "mean_absolute_difference_in_changes_between_members_as_percent_of_their_mean_size": 16.8}, "RPBE against r2SCAN": {"on_each_member's_sign": {"agree": 4, "disagree": 0}, "on_each_pair's_order": {"agree": 6, "disagree": 0}, "mean_difference": -4.68, "mean_absolute_difference_as_percent_of_the_mean_size": 16.2, "mean_absolute_difference_in_changes_between_members_as_percent_of_their_mean_size": 5.7}, "r2SCAN+rVV10 against r2SCAN": {"on_each_member's_sign": {"agree": 4, "disagree": 0}, "on_each_pair's_order": {"agree": 6, "disagree": 0}, "mean_difference": 1.8, "mean_absolute_difference_as_percent_of_the_mean_size": 6.2, "mean_absolute_difference_in_changes_between_members_as_percent_of_their_mean_size": 7.9}}}, {"quantity": "Griffith's toughness at its least, in MPa√m", "methods_and_checks": ["The work of separation is the energy to part the crystal at a cut, per unit area, and so is the sum of the two new faces' energies. The rigid one moves the two sides apart with no atom relaxed, and the traction is its slope with the opening. r²SCAN relaxed a member in VASP 6.6.1 (a patched build), and any other functional is a single point on its structures, strained to its own lattice but for HSE06 and r²SCAN+rVV10. The main method missed its check against published measurements, most of them taken from abstracts or at second hand: Griffith's toughness was off by 64% (1.3 MPa√m) at the median of 12 measured planes of metallic crystals, and too low in 9, as plastic flow adds to the real one, and the order was right in 60% of the pairs whose measurements differ by over 30%. The plane of lowest toughness was one that is seen to cleave most readily in 36 of 47 crystals."], "members": [{"member": "Al", "r2SCAN": 0.53}, {"member": "Cu", "r2SCAN": 0.77}, {"member": "Rh", "note": "From either of two starts, a single point for PBEsol's value kept under half the moments of the state that it repeats, so it may be another magnetic state's. From either of two starts, a single point for RPBE's value kept under half the moments of the state that it repeats, so it may be another magnetic state's. r²SCAN gave the host's atoms at the faces moments of up to 0.96 μB, though the crystal isn't a magnet. It tends to overstate metals' magnetism.", "r2SCAN": 1.54}, {"member": "Ir", "r2SCAN": 1.99}]}]}